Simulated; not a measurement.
{"formula": "NbW2Mo", "space_group": "Immm", "property": "Bader charges", "method": {"name": "r²SCAN, with Bader's analysis of the density", "program": "our DFT code", "known_error": "In our tests on over 100 crystals, our DFT code's and VASP's mean charges of an element differed by 0.01 e in the median, and by about 0.3 e at most, in perchlorates, where our DFT code's match a calculation with all the electrons."}, "notes": ["A Bader charge is not an oxidation state: in a salt it's usually smaller, and in an alloy it also counts how the atoms share the space.", "Our own script averages the atoms' charges, and gives any maximum of the density on a bond between two like atoms of a non-metal or metalloid to those atoms.", "Electrons between the atoms, as in an electride, count as an atom's unless the density has a maximum there.", "The values leave out spin–orbit coupling."], "caution": "The crystal's structure or ground state is in some doubt; see the notes after the results.", "values": {"mean_charges_e": {"Nb": 0.77, "W": -0.31, "Mo": -0.14}, "mean_basin_volumes_Å3": {"Nb": 13.9, "W": 17.6, "Mo": 16.1}}, "structure": {"cell": {"a": 3.189, "b": 4.499, "c": 9.075}, "sites": [["Nb", "2a", 0, 0, 0], ["W", "4j", 0.5, 0, 0.2534], ["Mo", "2c", 0.5, 0.5, 0]], "relaxed_in": "r²SCAN", "starting_structure": "a calculated one, made by putting other elements into a structure from the Materials Project or the Crystallography Open Database and relaxing it with the learned potential PET-OMat"}, "ground_state": {"method": "r²SCAN", "program": "our DFT code", "energy_above_hull_meV_per_atom": 9, "magnetic_order": "none"}, "notes_on_the_results": {"notes": ["The remaining notes are on the crystal's structure and ground state.", "Another structure of this formula, one from OQMD in space group F-43m, lies 8 meV per atom below the crystal."]}, "run_times": {"this_property": ["Our DFT code, r²SCAN single point with Bader charges (4 atoms, 3,456 k-points): 34 s on 4 vCPUs (AMD EPYC)."]}}